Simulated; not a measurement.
{"formula": "SrCu2(TeO3)2Cl2", "space_group": "P2_1", "property": "effective masses", "method": {"name": "r²SCAN without spin–orbit coupling or phonons, as the bare bands' conductivity masses, averaged over each edge's carriers at 300 K", "program": "The DFT code and BoltzTraP2 26.3.1", "known_error": "We have no test on magnets or on bands as narrow as its electrons' and holes', whose masses depend strongly on the functional, and whose real carriers often hop as small polarons."}, "notes": ["A carrier's mass is the harmonic mean over directions.", "The distance to the next band is the least at one k-point, among the states within 0.1 eV of the edge.", "A density-of-states mass is that of one band with both spins which would hold as many carriers.", "The moments are held in their order, which a real crystal may have lost at 300 K. Another order, even of nearly the same energy, can halve or double a heavy mass.", "Coordinates of k are in the reciprocal axes of the conventional cell.", "The remaining notes are on the crystal's structure and ground state.", "r²SCAN can choose the wrong magnetic order, or give one to a crystal that really has none."], "caution": "Some of these results are doubtful; see the notes after them.", "values": {"electron_mass_mₑ": 4.7, "electron_masses_by_direction_mₑ": {"at 8° from the normal to the bc plane": 2.6, "along b": 6.6, "at 8° from c": 9.0}, "electron_density_of_states_mass_mₑ": 3.7, "effective_density_of_conduction_states_at_300_K_per_cm3": 1.8e+20, "conduction_bottom_at": "zone-boundary point k = (0.5, 0, 0)", "distance_to_the_next_conduction_band_of_its_spin_eV": 0.04, "distance_to_the_conduction_bottom_of_the_other_spin_eV": 0.27, "hole_mass_mₑ": 8.7, "hole_masses_by_direction_mₑ": {"along b": 5.6, "at 4° from the normal to the bc plane": 7.3, "at 4° from c": 34}, "hole_density_of_states_mass_mₑ": 5.0, "effective_density_of_valence_states_at_300_K_per_cm3": 2.8e+20, "valence_top_at": "zone-boundary point k = (0.5, 0, −0.5)", "distance_to_the_next_valence_band_of_its_spin_eV": 0.05, "distance_to_the_valence_top_of_the_other_spin_eV": 0.14}, "structure": {"cell": {"a": 7.229, "b": 7.299, "c": 8.277, "beta": 96.81}, "sites": [["Sr", "2a", 0.1265, 0, 0.0619], ["Cu", "2a", 0.318, 0.9882, 0.5854], ["Cu", "2a", 0.3599, 0.5068, 0.086], ["Te", "2a", 0.131, 0.6389, 0.3847], ["Te", "2a", 0.3526, 0.3648, 0.7673], ["Cl", "2a", 0.0988, 0.7536, 0.767], ["Cl", "2a", 0.45, 0.2697, 0.3783], ["O", "2a", 0.1286, 0.1738, 0.6246], ["O", "2a", 0.1429, 0.6243, 0.1581], ["O", "2a", 0.1916, 0.8893, 0.3867], ["O", "2a", 0.2014, 0.3394, 0.9405], ["O", "2a", 0.4596, 0.1253, 0.7586], ["O", "2a", 0.4621, 0.943, 0.0631]], "relaxed_in": "r²SCAN", "starting_structure": "a calculated one from the Materials Project"}, "ground_state": {"method": "r²SCAN", "program": "dft", "energy_above_hull_meV_per_atom": 0, "magnetic_order": "ferrimagnetic"}, "notes_on_the_results": {"notes": ["HSE06 puts the valence top at zone-boundary point k = (0.5, 0, 0), so the holes' masses may differ from these.", "The gap of these bands, 1.30 eV, is well under HSE06's, 3.39, but HSE06 can overstate the gaps of such compounds, so either may be the nearer.", "The remaining notes are on the crystal's structure and ground state.", "Its opposed Cu moments are equal, as in an antiferromagnet, and it counts as ferrimagnetic only because no symmetry relates their sites.", "Without a U, the gap in r²SCAN of a compound with moments on an open d shell can be several times too narrow."]}, "run_times": {"this_property": ["r²SCAN single point with band energies, 7 runs (26 atoms, 96 k-points, spin-polarised): from 45 s (bands at 1 k-point) to 3.7 min (bands at 320 k-points) on 16 vCPUs (AMD EPYC), summing to 18 min.", "BoltzTraP2, band interpolation and Boltzmann transport (26 atoms, 12 bands, 500 irreducible k-points): 18 s on 4 vCPUs (Intel Xeon).", "Together these used 4.7 vCPU-hours."]}}